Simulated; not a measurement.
{"material": "amorphous Zn₀.₆Ti₀.₄O₁.₄ on 4H-SiC", "family": "amorphous insulators on GaN and silicon carbide", "design": {"channel": "4H-SiC", "host": "Zn", "guest": "Ti", "share": 0.4, "nitrogen": 0}, "what": "one periodic stack of amorphous Zn₀.₆Ti₀.₄O₁.₄ and 4H-SiC(0001), with two interfaces", "formula": "Ti18Zn27C120H24O75Si120", "method": "Quenched from the melt with the learned potential PET-MAD, and partly relaxed in r²SCAN with the channel's inner planes held. The barriers use this stack's line-up, HSE06 edges for the channel, and dielectric-dependent PBE0 edges for the vibrating glass. The channel is two mirrored halves, whose backs are capped with hydrogen and face each other across a gap.", "check_against_measurements": {"summary": "Barriers for holes were compared with 18 photoemission values from three groups, mostly of simple oxides on GaN. A change of insulator within one group's values was 0.63 eV off, against 1.03 eV for predicting no change, but among the metal oxides alone it was hardly better than predicting no change. Barriers for electrons failed the same check (1.6 eV off, no better than no change), and oxynitrides, the interface's own dipole and the other properties are unchecked.", "properties": {"barrier for holes": {"bar": "missed, with an error in a change of 0.63 eV, where 0.5 was allowed and predicting no change gives 1.03", "least_change_taken_as_resolved": "0.65 eV"}}, "failed": {"barrier for electrons": "an error in a change of 1.63 eV, against a bar of 0.50 and 1.60 for predicting no change"}}, "known_limit": "Against 12 measured cases on GaN and SiC, ten of this method's conduction edges were within about 0.8 eV, as often high as low. MgO's was about 3 eV too low, and that of an oxide of Al and Ti 1.5 eV too high. So a change in the barrier for electrons between insulators was no better than predicting none.", "caveats": ["By our own rule, a cell is partly crystallised if its cations' strongest Bragg peak is over half a perfect crystal's. Glassy ones have 0.15 to 0.4 of it, and some lie between.", "The hybrid's gaps of these glasses can miss those of real films by about 2 eV either way. Silica's is 9.9 eV against a measured 8.9 (Afanas'ev and Stesmans, 2000), and MgO's barriers on GaN are 2.3 eV for holes and 0.1 for electrons, against a measured 1.2 and 2.8 (Supardan and colleagues, 2019)."], "quench_ps": 14.1, "partly_crystallised": false, "strongest_bragg_peak_of_the_cations": 0.181, "barriers_ev": {"electrons": -0.212, "holes": 1.873}, "r2scan_gap_at_one_k_point_ev": 1.211, "largest_force_left_ev_angstrom": 0.08, "structure_from_learned_potential": {"lattice_angstrom": [[9.228, 5.328, 0.0], [-9.228, 5.328, 0.0], [0.0, 0.0, 45.944]], "sites_fractional": [["Si", 0.9994, 0.499, 0.5971], ["Si", 0.1672, 0.8324, 0.5963], ["Si", 0.9981, 0.9955, 0.5972], ["Si", 0.1664, 0.3358, 0.5983], ["Si", 0.333, 0.6692, 0.5954], ["Si", 0.335, 0.1695, 0.5982], ["Si", 0.5002, 0.5007, 0.5969], ["Si", 0.667, 0.8358, 0.5968], ["Si", 0.5008, 0.0032, 0.5966], ["Si", 0.6689, 0.3367, 0.5971], ["Si", 0.8329, 0.6693, 0.5962], ["Si", 0.8336, 0.168, 0.5974], ["C", 0.1654, 0.666, 0.5826], ["C", 0.3334, 0.0022, 0.5834], ["C", 0.1663, 0.1672, 0.5847], ["C", 0.3332, 0.5008, 0.5832], ["C", 0.5008, 0.8359, 0.5827], ["C", 0.5005, 0.3341, 0.5834], ["C", 0.6654, 0.6687, 0.5831], ["C", 0.8341, 0.0014, 0.5834], ["C", 0.6684, 0.1692, 0.5832], ["C", 0.8343, 0.5022, 0.583], ["C", 0.0012, 0.8329, 0.5824], ["C", 0.9997, 0.3327, 0.5835], ["Si", 0.166, 0.6664, 0.5416], ["Si", 0.3333, 0.0007, 0.542], ["Si", 0.1666, 0.1668, 0.5426], ["Si", 0.3331, 0.4998, 0.542], ["Si", 0.5004, 0.8338, 0.5417], ["Si", 0.4998, 0.3331, 0.5421], ["Si", 0.6662, 0.667, 0.5419], ["Si", 0.8335, 0.0004, 0.542], ["Si", 0.6671, 0.1673, 0.542], ["Si", 0.8335, 0.5003, 0.5419], ["Si", 0.0003, 0.8332, 0.5417], ["Si", 0.9998, 0.3329, 0.5421], ["C", 0.1667, 0.5, 0.5281], ["C", 0.3333, 0.8333, 0.5281], ["C", 0.1667, 1.0, 0.5281], ["C", 0.3333, 0.3333, 0.5281], ["C", 0.5, 0.6667, 0.5281], ["C", 0.5, 0.1667, 0.5281], ["C", 0.6667, 0.5, 0.5281], ["C", 0.8333, 0.8333, 0.5281], ["C", 0.6667, 1.0, 0.5281], ["C", 0.8333, 0.3333, 0.5281], ["C", 0.0, 0.6667, 0.5281], ["C", 0.0, 0.1667, 0.5281], ["Si", 0.1667, 0.5, 0.4869], ["Si", 0.3333, 0.8333, 0.4869], ["Si", 0.1667, 1.0, 0.4869], ["Si", 0.3333, 0.3333, 0.4869], ["Si", 0.5, 0.6667, 0.4869], ["Si", 0.5, 0.1667, 0.4869], ["Si", 0.6667, 0.5, 0.4869], ["Si", 0.8333, 0.8333, 0.4869], ["Si", 0.6667, 1.0, 0.4869], ["Si", 0.8333, 0.3333, 0.4869], ["Si", 0.0, 0.6667, 0.4869], ["Si", 0.0, 0.1667, 0.4869], ["C", 0.1667, 0.6667, 0.4731], ["C", 0.3333, 0.0, 0.4731], ["C", 0.1667, 0.1667, 0.4731], ["C", 0.3333, 0.5, 0.4731], ["C", 0.5, 0.8333, 0.4731], ["C", 0.5, 0.3333, 0.4731], ["C", 0.6667, 0.6667, 0.4731], ["C", 0.8333, 0.0, 0.4731], ["C", 0.6667, 0.1667, 0.4731], ["C", 0.8333, 0.5, 0.4731], ["C", 0.0, 0.8333, 0.4731], ["C", 0.0, 0.3333, 0.4731], ["Si", 0.1667, 0.6667, 0.4321], ["Si", 0.3333, 0.0, 0.4321], ["Si", 0.1667, 0.1667, 0.4321], ["Si", 0.3333, 0.5, 0.4321], ["Si", 0.5, 0.8333, 0.4321], ["Si", 0.5, 0.3333, 0.4321], ["Si", 0.6667, 0.6667, 0.4321], ["Si", 0.8333, 0.0, 0.4321], ["Si", 0.6667, 0.1667, 0.4321], ["Si", 0.8333, 0.5, 0.4321], ["Si", 0.0, 0.8333, 0.4321], ["Si", 0.0, 0.3333, 0.4321], ["C", 1.0, 0.5, 0.4185], ["C", 0.1667, 0.8333, 0.4185], ["C", 0.0, 0.0, 0.4185], ["C", 0.1667, 0.3333, 0.4185], ["C", 0.3333, 0.6667, 0.4185], ["C", 0.3333, 0.1667, 0.4185], ["C", 0.5, 0.5, 0.4185], ["C", 0.6667, 0.8333, 0.4185], ["C", 0.5, 1.0, 0.4185], ["C", 0.6667, 0.3333, 0.4185], ["C", 0.8333, 0.6667, 0.4185], ["C", 0.8333, 0.1667, 0.4185], ["Si", 1.0, 0.5, 0.3773], ["Si", 0.1667, 0.8333, 0.3773], ["Si", 0.0, 0.0, 0.3773], ["Si", 0.1667, 0.3333, 0.3773], ["Si", 0.3333, 0.6667, 0.3773], ["Si", 0.3333, 0.1667, 0.3773], ["Si", 0.5, 0.5, 0.3773], ["Si", 0.6667, 0.8333, 0.3773], ["Si", 0.5, 1.0, 0.3773], ["Si", 0.6667, 0.3333, 0.3773], ["Si", 0.8333, 0.6667, 0.3773], ["Si", 0.8333, 0.1667, 0.3773], ["C", 0.1667, 0.6667, 0.3635], ["C", 0.3333, 0.0, 0.3635], ["C", 0.1667, 0.1667, 0.3635], ["C", 0.3333, 0.5, 0.3635], ["C", 0.5, 0.8333, 0.3635], ["C", 0.5, 0.3333, 0.3635], ["C", 0.6667, 0.6667, 0.3635], ["C", 0.8333, 0.0, 0.3635], ["C", 0.6667, 0.1667, 0.3635], ["C", 0.8333, 0.5, 0.3635], ["C", 0.0, 0.8333, 0.3635], ["C", 0.0, 0.3333, 0.3635], ["H", 0.1667, 0.6667, 0.3402], ["H", 0.3333, 0.0, 0.3402], ["H", 0.1667, 0.1667, 0.3402], ["H", 0.3333, 0.5, 0.3402], ["H", 0.5, 0.8333, 0.3402], ["H", 0.5, 0.3333, 0.3402], ["H", 0.6667, 0.6667, 0.3402], ["H", 0.8333, 0.0, 0.3402], ["H", 0.6667, 0.1667, 0.3402], ["H", 0.8333, 0.5, 0.3402], ["H", 0.0, 0.8333, 0.3402], ["H", 0.0, 0.3333, 0.3402], ["Si", 0.9979, 0.5001, 0.0001], ["Si", 0.1683, 0.8366, 0.0005], ["Si", 0.9988, 0.0043, 0.9999], ["Si", 0.1666, 0.3358, 0.9993], ["Si", 0.3323, 0.6721, 0.9997], ["Si", 0.3355, 0.1701, 0.0001], ["Si", 0.5002, 0.5027, 0.0009], ["Si", 0.6657, 0.8352, 0.0009], ["Si", 0.4981, 0.0036, 0.9997], ["Si", 0.6663, 0.3356, 0.9996], ["Si", 0.8336, 0.6706, 0.0003], ["Si", 0.8337, 0.1696, 0.0001], ["C", 0.1647, 0.6679, 0.0138], ["C", 0.3331, 0.0028, 0.0143], ["C", 0.1673, 0.1695, 0.0131], ["C", 0.333, 0.5035, 0.0128], ["C", 0.4998, 0.837, 0.0134], ["C", 0.501, 0.3366, 0.0139], ["C", 0.6671, 0.6688, 0.0143], ["C", 0.8323, 0.0021, 0.0137], ["C", 0.6662, 0.1689, 0.0133], ["C", 0.8324, 0.5028, 0.0132], ["C", 0.0003, 0.8368, 0.0131], ["C", 0.0008, 0.3353, 0.0139], ["Si", 0.1663, 0.6667, 0.0548], ["Si", 0.3334, 0.0005, 0.0549], ["Si", 0.1667, 0.1671, 0.0545], ["Si", 0.3329, 0.5005, 0.0545], ["Si", 0.4999, 0.8341, 0.0547], ["Si", 0.5003, 0.3338, 0.0549], ["Si", 0.6668, 0.6668, 0.0551], ["Si", 0.8332, 0.0005, 0.0548], ["Si", 0.6664, 0.1669, 0.0546], ["Si", 0.833, 0.5004, 0.0546], ["Si", 0.0001, 0.834, 0.0547], ["Si", 0.0004, 0.3337, 0.0548], ["C", 0.1667, 0.5, 0.0684], ["C", 0.3333, 0.8333, 0.0684], ["C", 0.1667, 1.0, 0.0684], ["C", 0.3333, 0.3333, 0.0684], ["C", 0.5, 0.6667, 0.0684], ["C", 0.5, 0.1667, 0.0684], ["C", 0.6667, 0.5, 0.0684], ["C", 0.8333, 0.8333, 0.0684], ["C", 0.6667, 1.0, 0.0684], ["C", 0.8333, 0.3333, 0.0684], ["C", 0.0, 0.6667, 0.0684], ["C", 0.0, 0.1667, 0.0684], ["Si", 0.1667, 0.5, 0.1096], ["Si", 0.3333, 0.8333, 0.1096], ["Si", 0.1667, 1.0, 0.1096], ["Si", 0.3333, 0.3333, 0.1096], ["Si", 0.5, 0.6667, 0.1096], ["Si", 0.5, 0.1667, 0.1096], ["Si", 0.6667, 0.5, 0.1096], ["Si", 0.8333, 0.8333, 0.1096], ["Si", 0.6667, 1.0, 0.1096], ["Si", 0.8333, 0.3333, 0.1096], ["Si", 0.0, 0.6667, 0.1096], ["Si", 0.0, 0.1667, 0.1096], ["C", 0.1667, 0.6667, 0.1233], ["C", 0.3333, 0.0, 0.1233], ["C", 0.1667, 0.1667, 0.1233], ["C", 0.3333, 0.5, 0.1233], ["C", 0.5, 0.8333, 0.1233], ["C", 0.5, 0.3333, 0.1233], ["C", 0.6667, 0.6667, 0.1233], ["C", 0.8333, 0.0, 0.1233], ["C", 0.6667, 0.1667, 0.1233], ["C", 0.8333, 0.5, 0.1233], ["C", 0.0, 0.8333, 0.1233], ["C", 0.0, 0.3333, 0.1233], ["Si", 0.1667, 0.6667, 0.1644], ["Si", 0.3333, 0.0, 0.1644], ["Si", 0.1667, 0.1667, 0.1644], ["Si", 0.3333, 0.5, 0.1644], ["Si", 0.5, 0.8333, 0.1644], ["Si", 0.5, 0.3333, 0.1644], ["Si", 0.6667, 0.6667, 0.1644], ["Si", 0.8333, 0.0, 0.1644], ["Si", 0.6667, 0.1667, 0.1644], ["Si", 0.8333, 0.5, 0.1644], ["Si", 0.0, 0.8333, 0.1644], ["Si", 0.0, 0.3333, 0.1644], ["C", 1.0, 0.5, 0.178], ["C", 0.1667, 0.8333, 0.178], ["C", 0.0, 0.0, 0.178], ["C", 0.1667, 0.3333, 0.178], ["C", 0.3333, 0.6667, 0.178], ["C", 0.3333, 0.1667, 0.178], ["C", 0.5, 0.5, 0.178], ["C", 0.6667, 0.8333, 0.178], ["C", 0.5, 1.0, 0.178], ["C", 0.6667, 0.3333, 0.178], ["C", 0.8333, 0.6667, 0.178], ["C", 0.8333, 0.1667, 0.178], ["Si", 1.0, 0.5, 0.2192], ["Si", 0.1667, 0.8333, 0.2192], ["Si", 0.0, 0.0, 0.2192], ["Si", 0.1667, 0.3333, 0.2192], ["Si", 0.3333, 0.6667, 0.2192], ["Si", 0.3333, 0.1667, 0.2192], ["Si", 0.5, 0.5, 0.2192], ["Si", 0.6667, 0.8333, 0.2192], ["Si", 0.5, 1.0, 0.2192], ["Si", 0.6667, 0.3333, 0.2192], ["Si", 0.8333, 0.6667, 0.2192], ["Si", 0.8333, 0.1667, 0.2192], ["C", 0.1667, 0.6667, 0.2329], ["C", 0.3333, 0.0, 0.2329], ["C", 0.1667, 0.1667, 0.2329], ["C", 0.3333, 0.5, 0.2329], ["C", 0.5, 0.8333, 0.2329], ["C", 0.5, 0.3333, 0.2329], ["C", 0.6667, 0.6667, 0.2329], ["C", 0.8333, 0.0, 0.2329], ["C", 0.6667, 0.1667, 0.2329], ["C", 0.8333, 0.5, 0.2329], ["C", 0.0, 0.8333, 0.2329], ["C", 0.0, 0.3333, 0.2329], ["H", 0.1667, 0.6667, 0.2562], ["H", 0.3333, 0.0, 0.2562], ["H", 0.1667, 0.1667, 0.2562], ["H", 0.3333, 0.5, 0.2562], ["H", 0.5, 0.8333, 0.2562], ["H", 0.5, 0.3333, 0.2562], ["H", 0.6667, 0.6667, 0.2562], ["H", 0.8333, 0.0, 0.2562], ["H", 0.6667, 0.1667, 0.2562], ["H", 0.8333, 0.5, 0.2562], ["H", 0.0, 0.8333, 0.2562], ["H", 0.0, 0.3333, 0.2562], ["O", 0.8263, 0.1627, 0.6342], ["Zn", 0.6655, 0.042, 0.8977], ["O", 0.2168, 0.1374, 0.7932], ["Ti", 0.8832, 0.8147, 0.6645], ["O", 0.4656, 0.317, 0.9155], ["O", 0.9308, 0.6483, 0.8522], ["Zn", 0.0781, 0.1381, 0.704], ["Ti", 0.659, 0.6689, 0.946], ["O", 0.5458, 0.131, 0.707], ["Zn", 0.7231, 0.3456, 0.779], ["Zn", 0.1814, 0.0083, 0.6538], ["O", 0.9927, 0.0067, 0.964], ["Ti", 0.5726, 0.7917, 0.7002], ["Ti", 0.2414, 0.4922, 0.7129], ["O", 0.9865, 0.4885, 0.9647], ["O", 0.323, 0.4246, 0.7405], ["O", 0.8812, 0.5129, 0.9109], ["Ti", 0.4948, 0.1903, 0.9363], ["Zn", 0.2271, 0.1869, 0.8331], ["Zn", 0.7521, 0.5011, 0.8378], ["O", 0.3407, 0.175, 0.6345], ["O", 0.1885, 0.6965, 0.8099], ["O", 0.4026, 0.6912, 0.8607], ["Ti", 0.3349, 0.8458, 0.938], ["O", 0.6022, 0.3536, 0.7484], ["Zn", 0.2295, 0.2409, 0.7584], ["O", 0.1227, 0.1598, 0.9136], ["O", 0.599, 0.4112, 0.6928], ["O", 0.6758, 0.8537, 0.6331], ["Zn", 0.0196, 0.8575, 0.9444], ["O", 0.8525, 0.3908, 0.6901], ["Zn", 0.8815, 0.1631, 0.7527], ["O", 0.3102, 0.5091, 0.9115], ["Ti", 0.8394, 0.3577, 0.9345], ["O", 0.83, 0.6841, 0.9635], ["O", 0.8273, 0.674, 0.6315], ["O", 0.3012, 0.9254, 0.7493], ["O", 0.2702, 0.9294, 0.684], ["O", 0.4135, 0.5836, 0.691], ["O", 0.0348, 0.827, 0.9046], ["O", 0.17, 0.5792, 0.7373], ["O", 0.0231, 0.1142, 0.7454], ["O", 0.1769, 0.8326, 0.6322], ["O", 0.3977, 0.992, 0.8153], ["O", 0.8631, 0.0737, 0.7938], ["Zn", 0.755, 0.6016, 0.7076], ["Zn", 0.2542, 0.9691, 0.7875], ["Ti", 0.0351, 0.655, 0.8905], ["O", 0.9299, 0.6832, 0.6798], ["Zn", 0.8424, 0.5058, 0.6536], ["O", 0.1661, 0.3359, 0.9634], ["Zn", 0.9872, 0.0985, 0.8788], ["O", 0.8422, 0.174, 0.9648], ["Ti", 0.2861, 0.7824, 0.6603], ["O", 0.3553, 0.1851, 0.9649], ["O", 0.4794, 0.0023, 0.9642], ["O", 0.6731, 0.3473, 0.6327], ["O", 0.9931, 0.489, 0.6326], ["O", 0.7882, 0.2629, 0.7475], ["O", 0.3291, 0.674, 0.6311], ["O", 0.9803, 0.3237, 0.9206], ["Ti", 0.5251, 0.1409, 0.8391], ["Zn", 0.0159, 0.8348, 0.8348], ["O", 0.9921, 0.972, 0.6324], ["O", 0.5664, 0.0427, 0.8635], ["Zn", 0.5133, 0.3428, 0.6538], ["O", 0.6976, 0.2236, 0.8142], ["O", 0.8795, 0.59, 0.736], ["O", 0.0288, 0.9666, 0.6848], ["O", 0.8831, 0.161, 0.8563], ["Ti", 0.3533, 0.0389, 0.7155], ["O", 0.353, 0.1287, 0.8613], ["Zn", 0.2985, 0.3253, 0.9324], ["O", 0.4942, 0.4947, 0.6326], ["Zn", 0.9961, 0.0109, 0.7833], ["O", 0.7272, 0.992, 0.6885], ["O", 0.292, 0.1695, 0.7205], ["O", 0.5104, 0.5143, 0.9647], ["Zn", 0.4648, 0.3813, 0.724], ["O", 0.0738, 0.007, 0.8565], ["O", 0.1833, 0.6276, 0.6822], ["Ti", 0.8587, 0.1989, 0.8204], ["O", 0.5801, 0.3491, 0.8466], ["O", 0.662, 0.8186, 0.965], ["O", 0.4864, 0.8514, 0.9154], ["O", 0.6647, 0.2055, 0.9185], ["O", 0.8619, 0.5238, 0.8012], ["Zn", 0.3438, 0.5166, 0.6512], ["O", 0.0252, 0.8508, 0.793], ["Ti", 0.6608, 0.9966, 0.6533], ["Zn", 0.3311, 0.7642, 0.7458], ["O", 0.2821, 0.3471, 0.8575], ["O", 0.5166, 0.7943, 0.7359], ["O", 0.5079, 0.0043, 0.6321], ["Zn", 0.938, 0.6774, 0.7711], ["O", 0.8289, 0.0262, 0.9115], ["Zn", 0.1611, 0.5087, 0.9398], ["O", 0.3405, 0.0102, 0.9177], ["O", 0.4725, 0.8489, 0.6754], ["O", 0.0807, 0.5351, 0.8643], ["O", 0.6186, 0.6722, 0.9081], ["O", 0.723, 0.7484, 0.6913], ["Zn", 0.3464, 0.8151, 0.839], ["O", 0.2078, 0.8351, 0.8658], ["O", 0.1675, 0.3509, 0.634], ["O", 0.1727, 0.8409, 0.9648], ["O", 0.0161, 0.3784, 0.8128], ["O", 0.3246, 0.6863, 0.9644], ["O", 0.1011, 0.3264, 0.6945], ["Ti", 0.6978, 0.3069, 0.7172], ["Zn", 0.0153, 0.5834, 0.7079], ["Ti", 0.0334, 0.5508, 0.8244], ["O", 0.6669, 0.3305, 0.9638], ["Ti", 0.4539, 0.6836, 0.8974], ["O", 0.187, 0.6899, 0.9169], ["Zn", 0.9977, 0.3383, 0.6579], ["Ti", 0.2122, 0.9823, 0.8841], ["Zn", 0.217, 0.4731, 0.8662], ["Zn", 0.4435, 0.3419, 0.8747], ["Ti", 0.9673, 0.1467, 0.9358]]}, "structure_after_r2scan": {"lattice_angstrom": [[9.228, 5.328, 0.0], [-9.228, 5.328, 0.0], [0.0, 0.0, 45.944]], "sites_fractional": [["Si", 0.0005, 0.4981, 0.5966], ["Si", 0.1687, 0.8314, 0.5961], ["Si", 0.9991, 0.9943, 0.5972], ["Si", 0.1666, 0.3345, 0.5979], ["Si", 0.3342, 0.6681, 0.5949], ["Si", 0.3363, 0.169, 0.5979], ["Si", 0.5009, 0.4996, 0.5967], ["Si", 0.6674, 0.8351, 0.5962], ["Si", 0.5012, 0.0011, 0.5965], ["Si", 0.6697, 0.3357, 0.5968], ["Si", 0.8341, 0.6686, 0.5959], ["Si", 0.8339, 0.1665, 0.5971], ["C", 0.1665, 0.6652, 0.5824], ["C", 0.3344, 0.0014, 0.5834], ["C", 0.1669, 0.1663, 0.5847], ["C", 0.334, 0.4997, 0.5831], ["C", 0.5013, 0.8347, 0.5824], ["C", 0.5015, 0.3335, 0.5832], ["C", 0.6663, 0.6676, 0.5831], ["C", 0.8352, 0.0005, 0.5832], ["C", 0.6684, 0.1679, 0.5833], ["C", 0.8351, 0.5015, 0.5829], ["C", 0.0023, 0.8321, 0.5824], ["C", 0.0001, 0.3315, 0.5832], ["Si", 0.1661, 0.6662, 0.5416], ["Si", 0.3336, 0.0006, 0.542], ["Si", 0.1666, 0.1665, 0.5426], ["Si", 0.3332, 0.4996, 0.5419], ["Si", 0.5004, 0.8337, 0.5415], ["Si", 0.5, 0.333, 0.542], ["Si", 0.6662, 0.6668, 0.5419], ["Si", 0.8339, 0.0003, 0.542], ["Si", 0.667, 0.1669, 0.542], ["Si", 0.8337, 0.5003, 0.5419], ["Si", 0.0006, 0.833, 0.5417], ["Si", 0.9998, 0.3325, 0.542], ["C", 0.1667, 0.5, 0.5281], ["C", 0.3333, 0.8333, 0.5281], ["C", 0.1667, 1.0, 0.5281], ["C", 0.3333, 0.3333, 0.5281], ["C", 0.5, 0.6667, 0.5281], ["C", 0.5, 0.1667, 0.5281], ["C", 0.6667, 0.5, 0.5281], ["C", 0.8333, 0.8333, 0.5281], ["C", 0.6667, 1.0, 0.5281], ["C", 0.8333, 0.3333, 0.5281], ["C", 0.0, 0.6667, 0.5281], ["C", 0.0, 0.1667, 0.5281], ["Si", 0.1667, 0.5, 0.4869], ["Si", 0.3333, 0.8333, 0.4869], ["Si", 0.1667, 1.0, 0.4869], ["Si", 0.3333, 0.3333, 0.4869], ["Si", 0.5, 0.6667, 0.4869], ["Si", 0.5, 0.1667, 0.4869], ["Si", 0.6667, 0.5, 0.4869], ["Si", 0.8333, 0.8333, 0.4869], ["Si", 0.6667, 1.0, 0.4869], ["Si", 0.8333, 0.3333, 0.4869], ["Si", 0.0, 0.6667, 0.4869], ["Si", 0.0, 0.1667, 0.4869], ["C", 0.1667, 0.6667, 0.4731], ["C", 0.3333, 0.0, 0.4731], ["C", 0.1667, 0.1667, 0.4731], ["C", 0.3333, 0.5, 0.4731], ["C", 0.5, 0.8333, 0.4731], ["C", 0.5, 0.3333, 0.4731], ["C", 0.6667, 0.6667, 0.4731], ["C", 0.8333, 0.0, 0.4731], ["C", 0.6667, 0.1667, 0.4731], ["C", 0.8333, 0.5, 0.4731], ["C", 0.0, 0.8333, 0.4731], ["C", 0.0, 0.3333, 0.4731], ["Si", 0.1667, 0.6667, 0.4321], ["Si", 0.3333, 0.0, 0.4321], ["Si", 0.1667, 0.1667, 0.4321], ["Si", 0.3333, 0.5, 0.4321], ["Si", 0.5, 0.8333, 0.4321], ["Si", 0.5, 0.3333, 0.4321], ["Si", 0.6667, 0.6667, 0.4321], ["Si", 0.8333, 0.0, 0.4321], ["Si", 0.6667, 0.1667, 0.4321], ["Si", 0.8333, 0.5, 0.4321], ["Si", 0.0, 0.8333, 0.4321], ["Si", 0.0, 0.3333, 0.4321], ["C", 1.0, 0.5, 0.4185], ["C", 0.1667, 0.8333, 0.4185], ["C", 0.0, 0.0, 0.4185], ["C", 0.1667, 0.3333, 0.4185], ["C", 0.3333, 0.6667, 0.4185], ["C", 0.3333, 0.1667, 0.4185], ["C", 0.5, 0.5, 0.4185], ["C", 0.6667, 0.8333, 0.4185], ["C", 0.5, 1.0, 0.4185], ["C", 0.6667, 0.3333, 0.4185], ["C", 0.8333, 0.6667, 0.4185], ["C", 0.8333, 0.1667, 0.4185], ["Si", 1.0, 0.5, 0.3773], ["Si", 0.1667, 0.8333, 0.3773], ["Si", 0.0, 0.0, 0.3773], ["Si", 0.1667, 0.3333, 0.3773], ["Si", 0.3333, 0.6667, 0.3773], ["Si", 0.3333, 0.1667, 0.3773], ["Si", 0.5, 0.5, 0.3773], ["Si", 0.6667, 0.8333, 0.3773], ["Si", 0.5, 1.0, 0.3773], ["Si", 0.6667, 0.3333, 0.3773], ["Si", 0.8333, 0.6667, 0.3773], ["Si", 0.8333, 0.1667, 0.3773], ["C", 0.1667, 0.6667, 0.3635], ["C", 0.3333, 0.0, 0.3635], ["C", 0.1667, 0.1667, 0.3635], ["C", 0.3333, 0.5, 0.3635], ["C", 0.5, 0.8333, 0.3635], ["C", 0.5, 0.3333, 0.3635], ["C", 0.6667, 0.6667, 0.3635], ["C", 0.8333, 0.0, 0.3635], ["C", 0.6667, 0.1667, 0.3635], ["C", 0.8333, 0.5, 0.3635], ["C", 0.0, 0.8333, 0.3635], ["C", 0.0, 0.3333, 0.3635], ["H", 0.1667, 0.6667, 0.3402], ["H", 0.3333, 0.0, 0.3402], ["H", 0.1667, 0.1667, 0.3402], ["H", 0.3333, 0.5, 0.3402], ["H", 0.5, 0.8333, 0.3402], ["H", 0.5, 0.3333, 0.3402], ["H", 0.6667, 0.6667, 0.3402], ["H", 0.8333, 0.0, 0.3402], ["H", 0.6667, 0.1667, 0.3402], ["H", 0.8333, 0.5, 0.3402], ["H", 0.0, 0.8333, 0.3402], ["H", 0.0, 0.3333, 0.3402], ["Si", 0.9968, 0.4966, 0.9998], ["Si", 0.1671, 0.8331, 0.0003], ["Si", 0.9979, 0.0005, 0.9997], ["Si", 0.1651, 0.3319, 0.9993], ["Si", 0.331, 0.6682, 0.9999], ["Si", 0.3339, 0.1668, 0.9998], ["Si", 0.4986, 0.4993, 0.0007], ["Si", 0.6644, 0.8325, 0.0006], ["Si", 0.4965, 0.9998, 0.9997], ["Si", 0.6647, 0.3317, 0.9994], ["Si", 0.8326, 0.6674, 0.9999], ["Si", 0.8325, 0.1664, 0.9999], ["C", 0.1636, 0.6648, 0.0136], ["C", 0.3319, 0.0, 0.014], ["C", 0.1661, 0.1662, 0.013], ["C", 0.3318, 0.5003, 0.0128], ["C", 0.4987, 0.834, 0.0133], ["C", 0.4998, 0.3337, 0.0136], ["C", 0.666, 0.6662, 0.014], ["C", 0.8315, 0.9993, 0.0134], ["C", 0.665, 0.1657, 0.0131], ["C", 0.8313, 0.4998, 0.0128], ["C", 0.9994, 0.8337, 0.0129], ["C", 0.9996, 0.3323, 0.0138], ["Si", 0.1659, 0.666, 0.0547], ["Si", 0.3331, 0.0001, 0.0548], ["Si", 0.1665, 0.1665, 0.0544], ["Si", 0.3327, 0.4999, 0.0545], ["Si", 0.4998, 0.8337, 0.0547], ["Si", 0.5001, 0.3333, 0.0547], ["Si", 0.6667, 0.6664, 0.055], ["Si", 0.833, 1.0, 0.0547], ["Si", 0.6662, 0.1663, 0.0545], ["Si", 0.8328, 0.4999, 0.0545], ["Si", 0.9999, 0.8334, 0.0546], ["Si", 0.0002, 0.3331, 0.0547], ["C", 0.1667, 0.5, 0.0684], ["C", 0.3333, 0.8333, 0.0684], ["C", 0.1667, 1.0, 0.0684], ["C", 0.3333, 0.3333, 0.0684], ["C", 0.5, 0.6667, 0.0684], ["C", 0.5, 0.1667, 0.0684], ["C", 0.6667, 0.5, 0.0684], ["C", 0.8333, 0.8333, 0.0684], ["C", 0.6667, 1.0, 0.0684], ["C", 0.8333, 0.3333, 0.0684], ["C", 0.0, 0.6667, 0.0684], ["C", 0.0, 0.1667, 0.0684], ["Si", 0.1667, 0.5, 0.1096], ["Si", 0.3333, 0.8333, 0.1096], ["Si", 0.1667, 1.0, 0.1096], ["Si", 0.3333, 0.3333, 0.1096], ["Si", 0.5, 0.6667, 0.1096], ["Si", 0.5, 0.1667, 0.1096], ["Si", 0.6667, 0.5, 0.1096], ["Si", 0.8333, 0.8333, 0.1096], ["Si", 0.6667, 1.0, 0.1096], ["Si", 0.8333, 0.3333, 0.1096], ["Si", 0.0, 0.6667, 0.1096], ["Si", 0.0, 0.1667, 0.1096], ["C", 0.1667, 0.6667, 0.1233], ["C", 0.3333, 0.0, 0.1233], ["C", 0.1667, 0.1667, 0.1233], ["C", 0.3333, 0.5, 0.1233], ["C", 0.5, 0.8333, 0.1233], ["C", 0.5, 0.3333, 0.1233], ["C", 0.6667, 0.6667, 0.1233], ["C", 0.8333, 0.0, 0.1233], ["C", 0.6667, 0.1667, 0.1233], ["C", 0.8333, 0.5, 0.1233], ["C", 0.0, 0.8333, 0.1233], ["C", 0.0, 0.3333, 0.1233], ["Si", 0.1667, 0.6667, 0.1644], ["Si", 0.3333, 0.0, 0.1644], ["Si", 0.1667, 0.1667, 0.1644], ["Si", 0.3333, 0.5, 0.1644], ["Si", 0.5, 0.8333, 0.1644], ["Si", 0.5, 0.3333, 0.1644], ["Si", 0.6667, 0.6667, 0.1644], ["Si", 0.8333, 0.0, 0.1644], ["Si", 0.6667, 0.1667, 0.1644], ["Si", 0.8333, 0.5, 0.1644], ["Si", 0.0, 0.8333, 0.1644], ["Si", 0.0, 0.3333, 0.1644], ["C", 1.0, 0.5, 0.178], ["C", 0.1667, 0.8333, 0.178], ["C", 0.0, 0.0, 0.178], ["C", 0.1667, 0.3333, 0.178], ["C", 0.3333, 0.6667, 0.178], ["C", 0.3333, 0.1667, 0.178], ["C", 0.5, 0.5, 0.178], ["C", 0.6667, 0.8333, 0.178], ["C", 0.5, 1.0, 0.178], ["C", 0.6667, 0.3333, 0.178], ["C", 0.8333, 0.6667, 0.178], ["C", 0.8333, 0.1667, 0.178], ["Si", 1.0, 0.5, 0.2192], ["Si", 0.1667, 0.8333, 0.2192], ["Si", 0.0, 0.0, 0.2192], ["Si", 0.1667, 0.3333, 0.2192], ["Si", 0.3333, 0.6667, 0.2192], ["Si", 0.3333, 0.1667, 0.2192], ["Si", 0.5, 0.5, 0.2192], ["Si", 0.6667, 0.8333, 0.2192], ["Si", 0.5, 1.0, 0.2192], ["Si", 0.6667, 0.3333, 0.2192], ["Si", 0.8333, 0.6667, 0.2192], ["Si", 0.8333, 0.1667, 0.2192], ["C", 0.1667, 0.6667, 0.2329], ["C", 0.3333, 0.0, 0.2329], ["C", 0.1667, 0.1667, 0.2329], ["C", 0.3333, 0.5, 0.2329], ["C", 0.5, 0.8333, 0.2329], ["C", 0.5, 0.3333, 0.2329], ["C", 0.6667, 0.6667, 0.2329], ["C", 0.8333, 0.0, 0.2329], ["C", 0.6667, 0.1667, 0.2329], ["C", 0.8333, 0.5, 0.2329], ["C", 0.0, 0.8333, 0.2329], ["C", 0.0, 0.3333, 0.2329], ["H", 0.1667, 0.6667, 0.2562], ["H", 0.3333, 0.0, 0.2562], ["H", 0.1667, 0.1667, 0.2562], ["H", 0.3333, 0.5, 0.2562], ["H", 0.5, 0.8333, 0.2562], ["H", 0.5, 0.3333, 0.2562], ["H", 0.6667, 0.6667, 0.2562], ["H", 0.8333, 0.0, 0.2562], ["H", 0.6667, 0.1667, 0.2562], ["H", 0.8333, 0.5, 0.2562], ["H", 0.0, 0.8333, 0.2562], ["H", 0.0, 0.3333, 0.2562], ["O", 0.8257, 0.1594, 0.6339], ["Zn", 0.6576, 0.0232, 0.8996], ["O", 0.2209, 0.1201, 0.7924], ["Ti", 0.8933, 0.8109, 0.6642], ["O", 0.4612, 0.2997, 0.9145], ["O", 0.9304, 0.6248, 0.8517], ["Zn", 0.0954, 0.1357, 0.7032], ["Ti", 0.6565, 0.665, 0.9464], ["O", 0.5631, 0.1296, 0.7041], ["Zn", 0.7213, 0.3163, 0.7786], ["Zn", 0.1885, 0.0067, 0.6532], ["O", 0.9913, 0.9993, 0.9637], ["Ti", 0.5839, 0.7879, 0.6996], ["Ti", 0.255, 0.485, 0.7136], ["O", 0.9857, 0.4815, 0.9643], ["O", 0.3361, 0.4169, 0.7411], ["O", 0.8763, 0.4965, 0.9107], ["Ti", 0.4921, 0.1773, 0.9367], ["Zn", 0.2233, 0.1646, 0.8327], ["Zn", 0.7514, 0.4779, 0.8375], ["O", 0.3442, 0.1748, 0.6343], ["O", 0.1833, 0.662, 0.8101], ["O", 0.4037, 0.6731, 0.8607], ["Ti", 0.3299, 0.8327, 0.9388], ["O", 0.6086, 0.3357, 0.7483], ["Zn", 0.2385, 0.2303, 0.7581], ["O", 0.1168, 0.1483, 0.9136], ["O", 0.6125, 0.4084, 0.693], ["O", 0.674, 0.8528, 0.6324], ["Zn", 0.0174, 0.8482, 0.944], ["O", 0.8654, 0.3825, 0.6887], ["Zn", 0.8861, 0.1433, 0.7512], ["O", 0.3025, 0.4903, 0.9111], ["Ti", 0.8352, 0.3435, 0.9354], ["O", 0.8284, 0.6795, 0.9631], ["O", 0.8302, 0.6725, 0.6315], ["O", 0.3208, 0.9239, 0.7484], ["O", 0.2844, 0.932, 0.6835], ["O", 0.4206, 0.578, 0.6908], ["O", 0.034, 0.8122, 0.9041], ["O", 0.1844, 0.5774, 0.7365], ["O", 0.0343, 0.1024, 0.7444], ["O", 0.1799, 0.8304, 0.6321], ["O", 0.3962, 0.9635, 0.8151], ["O", 0.8636, 0.0475, 0.7909], ["Zn", 0.768, 0.5999, 0.7075], ["Zn", 0.2624, 0.9562, 0.7863], ["Ti", 0.031, 0.6348, 0.8906], ["O", 0.9392, 0.6776, 0.6795], ["Zn", 0.8466, 0.5028, 0.6529], ["O", 0.1635, 0.3283, 0.9632], ["Zn", 0.9774, 0.0628, 0.8795], ["O", 0.8395, 0.1696, 0.9644], ["Ti", 0.2947, 0.7824, 0.6596], ["O", 0.3506, 0.1775, 0.9644], ["O", 0.4769, 0.9953, 0.9639], ["O", 0.6759, 0.3464, 0.6324], ["O", 0.996, 0.4874, 0.632], ["O", 0.7983, 0.2489, 0.7461], ["O", 0.3334, 0.6729, 0.6307], ["O", 0.9741, 0.3095, 0.9198], ["Ti", 0.5236, 0.1161, 0.8387], ["Zn", 0.0229, 0.8122, 0.8339], ["O", 0.9947, 0.9696, 0.6324], ["O", 0.5698, 0.0249, 0.8635], ["Zn", 0.5185, 0.3441, 0.6537], ["O", 0.6936, 0.1922, 0.8128], ["O", 0.8857, 0.5717, 0.7352], ["O", 0.0395, 0.9615, 0.6845], ["O", 0.8735, 0.1126, 0.8536], ["Ti", 0.3716, 0.0387, 0.7147], ["O", 0.3501, 0.1049, 0.8597], ["Zn", 0.2959, 0.3084, 0.9332], ["O", 0.4949, 0.4926, 0.6325], ["Zn", 0.0019, 0.9889, 0.7812], ["O", 0.7356, 0.9847, 0.6881], ["O", 0.3061, 0.1664, 0.7192], ["O", 0.5074, 0.5084, 0.9644], ["Zn", 0.4788, 0.375, 0.7247], ["O", 0.0732, 0.984, 0.8559], ["O", 0.192, 0.6268, 0.6812], ["Ti", 0.8534, 0.1641, 0.8189], ["O", 0.5786, 0.3245, 0.8453], ["O", 0.6592, 0.816, 0.9646], ["O", 0.4802, 0.8379, 0.9154], ["O", 0.6609, 0.1917, 0.9186], ["O", 0.8618, 0.4957, 0.8013], ["Zn", 0.3434, 0.5133, 0.6511], ["O", 0.0326, 0.8294, 0.7919], ["Ti", 0.6635, 0.9945, 0.6533], ["Zn", 0.3475, 0.7602, 0.7454], ["O", 0.2827, 0.3287, 0.8561], ["O", 0.5327, 0.7893, 0.7359], ["O", 0.5063, 0.9961, 0.6322], ["Zn", 0.9436, 0.6487, 0.7715], ["O", 0.8248, 0.0098, 0.9119], ["Zn", 0.1583, 0.496, 0.9403], ["O", 0.3394, 0.9965, 0.917], ["O", 0.4794, 0.8433, 0.6758], ["O", 0.0772, 0.5099, 0.8655], ["O", 0.6141, 0.6624, 0.9086], ["O", 0.7319, 0.7421, 0.6908], ["Zn", 0.3411, 0.7867, 0.8381], ["O", 0.2037, 0.8117, 0.8648], ["O", 0.1675, 0.3488, 0.6338], ["O", 0.1713, 0.8337, 0.9645], ["O", 0.0106, 0.3463, 0.8134], ["O", 0.3238, 0.6787, 0.9643], ["O", 0.1156, 0.3228, 0.6945], ["Ti", 0.713, 0.3023, 0.7161], ["Zn", 0.0276, 0.578, 0.7069], ["Ti", 0.03, 0.5191, 0.8254], ["O", 0.6633, 0.3223, 0.9635], ["Ti", 0.4466, 0.6685, 0.8977], ["O", 0.185, 0.6749, 0.9168], ["Zn", 0.9997, 0.3357, 0.6578], ["Ti", 0.2114, 0.9597, 0.8834], ["Zn", 0.2081, 0.4411, 0.8692], ["Zn", 0.441, 0.3175, 0.8735], ["Ti", 0.9636, 0.1359, 0.9358]]}, "definitions": "The barrier for holes is the channel's valence edge less the insulator's, and that for electrons is the insulator's conduction edge less the channel's. By our own rule, the glass's valence edge passes over one filled level for every 20 anions, which in oxides usually puts it 0.2 to 0.7 eV under the highest, and with nitrogen can put it further. Its conduction edge passes over up to as many empty levels that are spread over fewer than ten atoms.", "run_times": ["r²SCAN and HSE06 on the channel's crystal (8 atoms): 8 s on 16 vCPUs (Intel Xeon).", "melt, quench and vibrations of the glass with PET-MAD, 6 runs (120 atoms): 2,623 to 2,769 s each on 4 vCPUs (AMD EPYC).", "r²SCAN relaxation of the glass in the DFT code, 6 runs (120 atoms): 228 to 1,535 s each on 16 vCPUs (AMD EPYC, Intel Xeon).", "levels of the glass in the DFT code, once with HSE06 and twice with dielectric-dependent PBE0, 6 runs (120 atoms): 412 to 1,030 s each on 16 vCPUs (AMD EPYC, Intel Xeon).", "melt and quench of the insulator on the channel with PET-MAD, 10 runs (288 atoms): 1,038 to 1,662 s each on 16 vCPUs (AMD EPYC).", "r²SCAN relaxation of the stack in the DFT code, 10 runs (384 atoms): 211 to 889 s each on 16 vCPUs (AMD EPYC, Intel Xeon)."]}